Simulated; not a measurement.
{"formula": "K2Cd2OSe2", "space_group": "C2/m", "property": "refractive index and optical absorption", "method": {"name": "r²SCAN+rVV10 by independent particles, moved to HSE06's gap, without excitons, local fields, phonons or spin–orbit coupling", "program": "dft", "known_error": "In our tests on 54 crystals with direct gaps over 1.2 eV, it missed the refractive index measured below the gap by 3% on average, while Abbe numbers were about a quarter too high, and absorption near the edge was often only half the measured."}, "notes": ["The onsets share the error of HSE06's gap. In our tests on 150 semiconductors to which it gave 1 to 4 eV, HSE06 missed the measured gap by 0.3 eV on average, and was up to about 1 eV too narrow in ionic ones.", "The remaining notes are on the crystal's structure and ground state.", "The gap of an oxide of Zn, Cd, In or tetravalent Sn in r²SCAN+rVV10 is often half the real one."], "caution": "Some of these results are doubtful; see the notes after them.", "values": {"refractive_index_at_long_wavelengths": 2.18, "electronic_permittivity": 4.75, "refractive_index_at_589_nm": 2.34, "refractive_index_at_589_nm_by_polarisation": {"at 23° from a": 2.28, "at 54° from c": 2.32, "along b": 2.42}, "birefringence_at_long_wavelengths": 0.094, "birefringence_at_589_nm": 0.132, "abbe_number": null, "onset_of_direct_absorption_at_1_per_μm_eV": 2.46, "onset_above_band_gap_eV": 0.07, "onset_of_direct_absorption_at_10_per_μm_eV": 3.4, "direct_absorption_at_589_nm_per_μm": 0, "efficiency_of_an_ideal_solar_cell_0.5_μm_thick_by_direct_absorption_percent": 13.1}, "structure": {"cell": {"a": 12.979, "b": 4.194, "c": 7.393, "beta": 120.93}, "sites": [["K", "4i", 0.4538, 0, 0.7124], ["Cd", "4i", 0.1815, 0, 0.0835], ["O", "2a", 0, 0, 0], ["Se", "4i", 0.1833, 0, 0.709]], "relaxed_in": "r²SCAN+rVV10", "starting_structure": "a calculated one from the Alexandria database"}, "ground_state": {"method": "r²SCAN+rVV10", "program": "dft", "energy_above_hull_meV_per_atom": 31, "magnetic_order": "none"}, "notes_on_the_results": {"notes": ["Every transition is moved up by 0.54 eV, which makes the least direct gap 2.39 eV, as in HSE06. That is also its band gap.", "The transition across r²SCAN+rVV10's least direct gap, at Γ, is allowed: its Kane energy 2|p|²/m is 2.30 eV, as a mean over polarisations. Another strong transition lies only 0.09 eV higher, and isn't counted.", "Some polarisation reaches 1 per μm at 2.40 eV, and at 2.56 eV all of them do, a spread of 0.16 eV. The first polarisation lies along b and the last at 47° from c, 90° apart.", "Up to 9 eV, the mean ε₂, smoothed by 0.1 eV, has peaks of 5.0 at 4.6 eV and 6.4 at 6.6 eV.", "The mean index rises by 0.2190 from 656 to 486 nm, for an Abbe number of 6.1, which doesn't count, since the crystal absorbs at or near those wavelengths.", "Sunlight (AM1.5G) offers 7.6 mA/cm² above the band gap of 2.39 eV, of which a film 500 nm thick on a mirror, with no reflection at its front, absorbs 6.8. With only the radiative loss of a perfect absorber with that gap, a film's efficiency would be 13.1%.", "Spin–orbit coupling, which is left out, narrows the band gap by 0.05 eV, and may move the onsets by as much."]}, "run_times": {"this_property": ["HSE06 single point with band energies (7 atoms, 54 k-points, bands at 4 k-points): 22 s on 16 vCPUs (Intel Xeon).", "r²SCAN+rVV10 single point with independent-particle optics (7 atoms, 108 k-points, 81 bands, k·p interpolation between the k-points): 71 s on 4 vCPUs (Intel Xeon).", "r²SCAN+rVV10 single point with independent-particle optics (7 atoms, 108 k-points, 1 k-point for the optics, 13 empty bands): 40 s on 4 vCPUs (Intel Xeon).", "Together these used 13 vCPU-minutes."]}}